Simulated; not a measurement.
{"series": "Sc(acac)* → Sc* + acac* (acac is acetylacetonate, C5H7O2), on the clean faces of conductors", "what_changes": "the face", "about": "These values are gathered from the members' own records, and the series may have further members that aren't given here. A pair of members is compared in the methods that have both. The methods disagree on it if two put it in opposite orders, each by more than any stated margin, and it's otherwise too close to tell if one is within that margin. Signs are counted likewise. A percentage is null where the mean size is within the margin. Agreement between methods doesn't show that they're right.", "quantities": [{"quantity": "the reaction's energy, in eV", "methods_and_checks": ["Plane-wave PAW DFT. rev-vdW-DF2 made the structures and vibrations, from starts that learned potentials proposed, and r²SCAN+rVV10, optB88-vdW and RPBE are single points on those structures. optB88-vdW is close kin to rev-vdW-DF2, so their agreement shows little, and RPBE has no dispersion, so it binds large fragments too weakly. A star marks what is adsorbed. Each fragment is alone in its cell on a clean face, where a film that grows is crowded and rough. Energies are electronic, with no zero-point energy unless they say so. Against 9 binding energies of H, O and small molecules on Ru, Rh and Ir, derived from measurements, the mean absolute error was 0.33 eV (29% of the mean size) in rev-vdW-DF2, 0.49 (43%) in r²SCAN+rVV10, 0.33 (29%) in optB88-vdW and 0.29 (25%) in RPBE. In rev-vdW-DF2, all of them were too strong. RPBE's error is mostly that of NH₃ and two alkanes, which it binds too weakly or not at all. In rev-vdW-DF2, 7 differences between them of over 0.2 eV (0.61 on average) were 25% off, and 100% had the right sign. So rev-vdW-DF2 missed our pass mark (0.2 eV and 25%, with differences under 50% off and 85% right in sign). Trends between faces are barely tested. No measured case had a halogen, a precursor or a large ligand, or was on Mo or a compound. In all 26 whole reactions that were checked against tabulated enthalpies (of metal halides, carbonyls and RuO₄), all four methods put the way from the gaseous precursor to the film too far uphill, by a mean 1.6 to 1.9 eV a molecule (47% to 57% of the mean size). Their spread doesn't show this error, and how it's shared among the steps is unknown."], "members": [{"member": "Al₃Sc(111)", "rev-vdW-DF2": 1.34, "r²SCAN+rVV10": 1.44, "optB88-vdW": 1.34, "RPBE": 1.9}, {"member": "ScSi(010)", "rev-vdW-DF2": 2.23, "r²SCAN+rVV10": 2.45, "optB88-vdW": 2.21, "RPBE": 2.48}], "agreement": {"margin": 0.05, "all methods but RPBE": {"on_each_member's_sign": {"agree": 2, "disagree": 0}, "on_each_pair's_order": {"agree": 1, "disagree": 0}}, "all methods": {"on_each_member's_sign": {"agree": 2, "disagree": 0}, "on_each_pair's_order": {"agree": 1, "disagree": 0}}, "r²SCAN+rVV10 against rev-vdW-DF2": {"on_each_member's_sign": {"agree": 2, "disagree": 0}, "on_each_pair's_order": {"agree": 1, "disagree": 0}, "mean_difference": 0.16, "mean_absolute_difference_as_percent_of_the_mean_size": 9.0, "mean_absolute_difference_in_changes_between_members_as_percent_of_their_mean_size": 13.5}, "optB88-vdW against rev-vdW-DF2": {"on_each_member's_sign": {"agree": 2, "disagree": 0}, "on_each_pair's_order": {"agree": 1, "disagree": 0}, "mean_difference": -0.01, "mean_absolute_difference_as_percent_of_the_mean_size": 0.6, "mean_absolute_difference_in_changes_between_members_as_percent_of_their_mean_size": 2.2}, "RPBE against rev-vdW-DF2": {"on_each_member's_sign": {"agree": 2, "disagree": 0}, "on_each_pair's_order": {"agree": 1, "disagree": 0}, "mean_difference": 0.405, "mean_absolute_difference_as_percent_of_the_mean_size": 22.7, "mean_absolute_difference_in_changes_between_members_as_percent_of_their_mean_size": 34.8}}}, {"quantity": "the barrier, as the rise from the reactants to the highest of them, the top and the products, in eV", "methods_and_checks": ["Plane-wave PAW DFT. rev-vdW-DF2 made the structures and vibrations, from starts that learned potentials proposed, and r²SCAN+rVV10, optB88-vdW and RPBE are single points on those structures. optB88-vdW is close kin to rev-vdW-DF2, so their agreement shows little, and RPBE has no dispersion, so it binds large fragments too weakly. A star marks what is adsorbed. Each fragment is alone in its cell on a clean face, where a film that grows is crowded and rough. Energies are electronic, with no zero-point energy unless they say so. Against 15 barriers of small molecules on Ru, Rh, Ir and NiAl, derived from measurements (three are those of functionals that match molecular beams, one of them RPBE), the mean absolute error was 0.41 eV (46% of the mean size) in rev-vdW-DF2, 0.50 (55%) in r²SCAN+rVV10, 0.35 (39%) in optB88-vdW and 0.16 (18%) in RPBE. On average rev-vdW-DF2 put the 7 from the gas 0.56 eV (77%) too low, the 5 splittings on the surface 0.29 eV (31%) too low and the 3 recombinations 0.28 eV (22%) too high. In rev-vdW-DF2, 29 differences between them of over 0.2 eV (0.87 on average) were 58% off, and 86% had the right sign. So rev-vdW-DF2 missed our pass mark (0.2 eV and 25%, with differences under 50% off and 85% right in sign). RPBE met it. Trends between faces are barely tested. No measured case had a halogen, a precursor or a large ligand, or was on Mo or a silicide. In all 26 whole reactions that were checked against tabulated enthalpies (of metal halides, carbonyls and RuO₄), all four methods put the way from the gaseous precursor to the film too far uphill, by a mean 1.6 to 1.9 eV a molecule (47% to 57% of the mean size). Their spread doesn't show this error, and how it's shared among the steps is unknown."], "members": [{"member": "Al₃Sc(111)", "rev-vdW-DF2": 1.82, "r²SCAN+rVV10": 2.01, "optB88-vdW": 1.81, "RPBE": 2.52}, {"member": "ScSi(010)", "rev-vdW-DF2": 2.51, "r²SCAN+rVV10": 2.65, "optB88-vdW": 2.45, "RPBE": 2.48}], "agreement": {"margin": 0.05, "all methods but RPBE": {"on_each_member's_sign": {"agree": 2, "disagree": 0}, "on_each_pair's_order": {"agree": 1, "disagree": 0}}, "all methods": {"on_each_member's_sign": {"agree": 2, "disagree": 0}, "on_each_pair's_order": {"agree": 0, "disagree": 0, "too_close_to_tell": 1}}, "r²SCAN+rVV10 against rev-vdW-DF2": {"on_each_member's_sign": {"agree": 2, "disagree": 0}, "on_each_pair's_order": {"agree": 1, "disagree": 0}, "mean_difference": 0.165, "mean_absolute_difference_as_percent_of_the_mean_size": 7.6, "mean_absolute_difference_in_changes_between_members_as_percent_of_their_mean_size": 7.2}, "optB88-vdW against rev-vdW-DF2": {"on_each_member's_sign": {"agree": 2, "disagree": 0}, "on_each_pair's_order": {"agree": 1, "disagree": 0}, "mean_difference": -0.035, "mean_absolute_difference_as_percent_of_the_mean_size": 1.6, "mean_absolute_difference_in_changes_between_members_as_percent_of_their_mean_size": 7.2}, "RPBE against rev-vdW-DF2": {"on_each_member's_sign": {"agree": 2, "disagree": 0}, "on_each_pair's_order": {"agree": 0, "disagree": 0, "too_close_to_tell": 1}, "mean_difference": 0.335, "mean_absolute_difference_as_percent_of_the_mean_size": 16.9, "mean_absolute_difference_in_changes_between_members_as_percent_of_their_mean_size": 105.8}}}]}